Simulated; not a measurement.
{"material": "VP₄ on Ge(110)", "family": "metallic compounds on silicon and germanium", "design": {"semiconductor": "Ge", "face": "(110)", "contact": "VP4"}, "name": "VP₄ on Ge(110)", "semiconductor": "Ge", "semiconductor_face": "(110)", "contact": "VP4", "contact_structure": "relaxed from COD 1536132", "contact_space_group": "C2/c", "spin": "none, so any magnetic order is left out", "terminating_element": null, "segregated_element": null, "method": "Periodic cells of alternating semiconductor and contact, each with two interfaces and its own orientation of the contact, which takes the strain. The learned potential PET-MAD chose each cell's endings and arrangement. Our DFT code then relaxed all but the semiconductor's middle in r²SCAN (PAW, 480 eV). A barrier joins r²SCAN's Fermi level to the bulk's HSE06 band edges through the electrostatic potential in that middle, with spin–orbit coupling in the valence edge. It and the interface energy are means of the cell's two interfaces. The interface energy is against the bulk semiconductor and the strained contact, whose strain energy is the learned potential's, at the chemical potentials given, which are in the middle of any range that is left free, and against the pure element for any added atoms. That with no reservoir has each cell at the potentials that favour it least, of those that the two crystals allow. A relaxation has settled once its forces are under 0.12 eV/Å and the next step promises under 0.03 eV, or once they are under 0.35 eV/Å and two steps have gained under 0.03 eV.", "check_against_measurements": {"summary": "This method failed its comparison with measurements on such contacts. Against published barriers of 12 compound contacts on Si and Ge, half of them sputtered nitrides and most with one reading, it was 0.30 eV off (root mean square). The difference between two contacts was 0.36 eV off, which is worse than the 0.26 eV of predicting none, and had the right sign in only 7 of 18 pairs that differ by 0.2 eV or more. Three of the nitrides, including the worst miss, had an amorphous layer at the interface, which the calculation lacks, but it fails without them too. SiGe and interface energies are unchecked. So these values are this method's, and aren't known to be a real contact's.", "properties": {}}, "known_limit": "In the comparison with measurements, six of the seven contacts on Ge whose electron barriers were calculated under 0.35 eV measure 0.49 to 0.60 eV. So a low calculated electron barrier on Ge, or a high one for holes, is probably not a real contact's.", "notes": ["every interface is clean and at 0 K; the search lets the outer 3 to 4 Å of each crystal mix, which for a reactive metal can take up most or all of the contact, as that may be only 11 Å thick", "the search is short and can miss the lowest arrangement, and the barriers have no image lowering or band bending", "the k-mesh is shifted to leave out the zone's centre, so states at a band's very edge aren't sampled; a negative barrier means that the Fermi level lies in the band, and its size is rough", "VASP supplied the band edges' small steps from the k-mesh to the true extrema, and the spin–orbit shift"], "caution": "Some of these results are doubtful; see the notes after them.", "electron_barrier_eV": 0.42, "hole_barrier_eV": 0.23, "hse06_band_gap_eV": 0.65, "interface_energy_J_per_m2": 1.13, "interface_energy_with_no_reservoir_J_per_m2": 1.22, "values_are": "means over the cells", "cells_without_a_result": 0, "barrier_standard_error_eV": 0.11, "barrier_standard_error_is": "from these cells' scatter", "chemical_potentials_against_the_elements_eV": {"Ge": 0.0, "V": -1.02, "P": -0.25}, "cells": [{"contact_face": "(001)", "contact_strains_percent": [3.5, 2.0], "area_angstrom2": 91.1, "formula": "Ge104P72V18", "electron_barrier_eV": 0.24, "hole_barrier_eV": 0.42, "interface_energy_J_per_m2": 0.94, "k_mesh": [4, 4, 1], "largest_force_eV_per_angstrom": 0.11, "relaxation_settled": true, "thickest_mixed_layer_angstrom": 0.0, "contact_atoms": 90, "contact_atoms_over_3.6_angstrom_from_the_semiconductors": 60, "structure_from_the_learned_potential": {"lattice_angstrom": [[8.027, 5.676, 0.0], [-8.027, 5.676, 0.0], [-0.951, -4.325, 42.422]], "species": ["V", "V", "V", "P", "P", "P", "P", "P", "P", "P", "P", "P", "P", "P", "P", "V", "V", "V", "P", "P", "P", "P", "P", "P", "Ge", "Ge", "Ge", "Ge", "Ge", "Ge", "Ge", "Ge", "Ge", "Ge", "Ge", "Ge", "Ge", "Ge", "Ge", "Ge", "Ge", "Ge", "Ge", "Ge", "Ge", "Ge", "Ge", "Ge", "Ge", "Ge", "Ge", "Ge", "Ge", "Ge", "Ge", "Ge", "Ge", "Ge", "Ge", "Ge", "Ge", "Ge", "Ge", "Ge", "Ge", "Ge", "Ge", "Ge", "Ge", "Ge", "Ge", "Ge", "Ge", "Ge", "Ge", "Ge", "Ge", "Ge", "Ge", "Ge", "Ge", "Ge", "Ge", "Ge", "Ge", "Ge", "Ge", "Ge", "Ge", "Ge", "Ge", "Ge", "Ge", "Ge", "Ge", "Ge", "Ge", "Ge", "Ge", "Ge", "Ge", "Ge", "Ge", "Ge", "Ge", "Ge", "Ge", "Ge", "Ge", "Ge", "Ge", "Ge", "Ge", "Ge", "Ge", "Ge", "Ge", "Ge", "Ge", "Ge", "Ge", "Ge", "Ge", "Ge", "Ge", "Ge", "Ge", "Ge", "P", "P", "P", "P", "P", "P", "V", "V", "V", "P", "P", "P", "P", "P", "P", "P", "P", "P", "P", "P", "P", "V", "V", "V", "P", "P", "P", "P", "P", "P", "P", "P", "P", "P", "P", "P", "V", "V", "V", "P", "P", "P", "P", "P", "P", "P", "P", "P", "P", "P", "P", "V", "V", "V", "P", "P", "P", "P", "P", "P", "P", "P", "P", "P", "P", "P"], "cartesian_positions_angstrom": [[-1.244, 7.703, -17.128], [4.078, 7.726, -17.119], [1.404, 2.035, -17.108], [5.67, 5.878, -16.789], [0.364, 5.881, -16.775], [3.035, 3.741, -16.82], [-5.034, 5.883, -16.744], [-2.338, 3.794, -16.778], [0.32, 9.441, -16.762], [-1.774, 7.301, -14.897], [3.536, 7.467, -14.8], [0.889, 1.729, -14.777], [6.165, 5.295, -14.682], [0.905, 5.255, -14.69], [-4.49, 5.285, -14.613], [2.537, 3.438, -14.544], [-2.89, 3.494, -14.488], [-0.336, 9.159, -14.451], [-1.281, 1.784, -14.159], [4.017, 5.325, -14.1], [-3.83, 7.419, -14.068], [1.431, 7.495, -14.04], [-6.703, 5.301, -14.026], [-1.175, 5.178, -13.942], [-2.096, 8.449, -12.427], [-3.948, 3.98, -12.185], [1.892, 3.05, -12.141], [0.291, 10.02, -12.085], [-1.85, 2.626, -11.983], [4.026, 4.348, -11.971], [2.036, 8.316, -11.872], [-0.177, 4.392, -11.851], [-3.968, 5.646, -10.25], [-5.967, 7.148, -10.198], [-2.038, 7.208, -10.186], [-7.945, 5.69, -10.038], [6.039, 6.979, -9.96], [3.989, 5.675, -9.934], [-0.112, 5.757, -9.878], [1.966, 7.011, -9.864], [-3.998, 4.328, -8.105], [2.015, 2.794, -8.077], [-2.014, 8.502, -8.069], [-2.026, 2.837, -8.031], [0.011, 9.928, -8.037], [2.039, 8.554, -7.989], [-0.008, 4.221, -7.993], [4.01, 4.221, -7.99], [2.007, 7.095, -6.02], [-2.007, 7.095, -6.02], [6.02, 7.095, -6.02], [-6.02, 7.095, -6.02], [-4.013, 5.676, -6.02], [0.0, 0.0, -6.02], [0.0, 5.676, -6.02], [4.013, 5.676, -6.02], [-4.013, 4.257, -4.013], [0.0, 9.932, -4.013], [0.0, 4.257, -4.013], [4.013, 4.257, -4.013], [-2.007, 8.514, -4.013], [2.007, 2.838, -4.013], [2.007, 8.514, -4.013], [-2.007, 2.838, -4.013], [-2.007, 7.095, -2.007], [-6.02, 7.095, -2.007], [2.007, 7.095, -2.007], [6.02, 7.095, -2.007], [-8.027, 5.676, -2.007], [4.013, 5.676, -2.007], [-4.013, 5.676, -2.007], [0.0, 5.676, -2.007], [0.0, 9.932, 0.0], [4.013, 4.257, 0.0], [-4.013, 4.257, 0.0], [0.0, 4.257, 0.0], [2.007, 2.838, 0.0], [-2.007, 2.838, 0.0], [-2.007, 8.514, 0.0], [2.007, 8.514, 0.0], [-6.02, 7.095, 2.007], [6.02, 7.095, 2.007], [-2.007, 7.095, 2.007], [2.007, 7.095, 2.007], [4.013, 5.676, 2.007], [0.0, 5.676, 2.007], [-8.027, 5.676, 2.007], [-4.013, 5.676, 2.007], [4.013, 4.257, 4.013], [0.0, 4.257, 4.013], [0.0, 9.932, 4.013], [-4.013, 4.257, 4.013], [-2.007, 2.838, 4.013], [2.007, 8.514, 4.013], [2.007, 2.838, 4.013], [-2.007, 8.514, 4.013], [6.02, 7.095, 6.02], [2.007, 7.095, 6.02], [-6.02, 7.095, 6.02], [-2.007, 7.095, 6.02], [0.0, 5.676, 6.02], [-4.013, 5.676, 6.02], [4.013, 5.676, 6.02], [0.0, 0.0, 6.02], [1.971, 2.882, 7.981], [0.005, 9.904, 8.002], [-4.002, 4.221, 8.001], [-1.982, 2.84, 8.027], [4.0, 4.256, 8.043], [-1.998, 8.511, 8.054], [1.997, 8.474, 8.07], [-0.015, 4.335, 8.119], [-5.985, 7.01, 9.849], [-3.906, 5.758, 9.892], [6.009, 6.973, 9.945], [0.03, 11.339, 9.969], [3.929, 5.7, 10.046], [-1.976, 7.204, 10.149], [1.952, 7.157, 10.186], [-0.04, 5.649, 10.284], [1.982, 2.649, 11.844], [-3.823, 4.416, 11.888], [-2.16, 2.636, 11.952], [0.003, 10.02, 12.027], [3.72, 4.343, 12.086], [2.158, 8.721, 12.128], [-0.062, 3.973, 12.239], [-1.993, 8.528, 12.305], [-0.148, 7.327, 13.919], [-5.4, 7.4, 13.946], [-2.875, 5.1, 14.046], [5.365, 7.376, 14.075], [2.642, 5.218, 14.1], [-0.063, 10.909, 14.2], [4.35, 3.466, 14.466], [-1.122, 3.484, 14.506], [1.486, 9.12, 14.533], [3.161, 7.351, 14.667], [0.523, 1.739, 14.695], [-2.183, 7.279, 14.735], [0.459, 5.274, 14.753], [5.84, 5.237, 14.792], [-4.958, 5.177, 14.806], [3.718, 3.169, 16.759], [0.998, 8.818, 16.805], [-1.659, 3.191, 16.79], [3.72, 6.752, 16.772], [1.034, 1.091, 16.784], [-1.664, 6.692, 16.817], [5.314, 4.897, 17.116], [-0.046, 4.897, 17.099], [-5.428, 4.899, 17.123], [1.572, 6.712, 17.449], [-1.108, 1.064, 17.454], [-3.801, 6.724, 17.46], [1.6, 3.178, 17.512], [-1.115, 8.816, 17.536], [-3.782, 3.175, 17.519], [4.748, 5.168, 19.466], [-5.967, 5.167, 19.472], [-0.594, 5.159, 19.46], [-3.265, 7.277, 19.534], [2.095, 7.27, 19.532], [-0.58, 1.604, 19.533], [-4.341, 3.445, 19.863], [1.024, 3.443, 19.859], [-1.665, 9.118, 19.868], [-5.414, 7.276, 20.179], [-0.059, 7.27, 20.178], [5.289, 7.276, 20.177], [2.638, 5.158, 20.236], [-0.047, 10.837, 20.236], [-2.713, 5.158, 20.215], [-2.23, 8.803, 22.198], [3.117, 8.807, 22.192], [0.45, 3.128, 22.186], [5.812, 6.689, 22.25], [-4.884, 6.69, 22.244], [0.466, 6.691, 22.253], [-3.28, 4.841, 22.545], [2.064, 4.843, 22.578], [-0.613, 10.52, 22.569], [3.653, 6.694, 22.897], [0.988, 1.011, 22.886], [-1.687, 6.684, 22.896], [3.687, 3.123, 22.961], [1.006, 8.8, 22.96], [-1.661, 3.118, 22.94], [6.86, 5.131, 24.912], [-3.83, 5.12, 24.873], [1.498, 5.136, 24.937], [-1.161, 7.232, 24.979], [4.184, 7.246, 24.974], [1.535, 1.554, 24.957]]}, "structure_relaxed_in_r2scan": {"lattice_angstrom": [[8.027, 5.676, 0.0], [-8.027, 5.676, 0.0], [-0.961, -4.36, 42.326]], "species": ["V", "V", "V", "P", "P", "P", "P", "P", "P", "P", "P", "P", "P", "P", "P", "V", "V", "V", "P", "P", "P", "P", "P", "P", "Ge", "Ge", "Ge", "Ge", "Ge", "Ge", "Ge", "Ge", "Ge", "Ge", "Ge", "Ge", "Ge", "Ge", "Ge", "Ge", "Ge", "Ge", "Ge", "Ge", "Ge", "Ge", "Ge", "Ge", "Ge", "Ge", "Ge", "Ge", "Ge", "Ge", "Ge", "Ge", "Ge", "Ge", "Ge", "Ge", "Ge", "Ge", "Ge", "Ge", "Ge", "Ge", "Ge", "Ge", "Ge", "Ge", "Ge", "Ge", "Ge", "Ge", "Ge", "Ge", "Ge", "Ge", "Ge", "Ge", "Ge", "Ge", "Ge", "Ge", "Ge", "Ge", "Ge", "Ge", "Ge", "Ge", "Ge", "Ge", "Ge", "Ge", "Ge", "Ge", "Ge", "Ge", "Ge", "Ge", "Ge", "Ge", "Ge", "Ge", "Ge", "Ge", "Ge", "Ge", "Ge", "Ge", "Ge", "Ge", "Ge", "Ge", "Ge", "Ge", "Ge", "Ge", "Ge", "Ge", "Ge", "Ge", "Ge", "Ge", "Ge", "Ge", "Ge", "Ge", "P", "P", "P", "P", "P", "P", "V", "V", "V", "P", "P", "P", "P", "P", "P", "P", "P", "P", "P", "P", "P", "V", "V", "V", "P", "P", "P", "P", "P", "P", "P", "P", "P", "P", "P", "P", "V", "V", "V", "P", "P", "P", "P", "P", "P", "P", "P", "P", "P", "P", "P", "V", "V", "V", "P", "P", "P", "P", "P", "P", "P", "P", "P", "P", "P", "P"], "cartesian_positions_angstrom": [[-1.218, 7.698, -17.037], [4.093, 7.729, -17.07], [1.409, 2.052, -17.055], [5.683, 5.874, -16.752], [0.393, 5.88, -16.714], [3.028, 3.724, -16.803], [-5.016, 5.891, -16.707], [-2.34, 3.791, -16.753], [0.328, 9.439, -16.726], [-1.763, 7.262, -14.829], [3.541, 7.499, -14.755], [0.885, 1.719, -14.748], [6.185, 5.312, -14.632], [0.944, 5.257, -14.626], [-4.486, 5.311, -14.591], [2.599, 3.493, -14.449], [-2.882, 3.51, -14.426], [-0.313, 9.153, -14.396], [-1.268, 1.798, -14.136], [4.042, 5.365, -14.093], [-3.809, 7.42, -13.984], [1.435, 7.5, -13.993], [-6.68, 5.308, -13.988], [-1.141, 5.162, -13.898], [-2.063, 8.474, -12.408], [-3.946, 3.953, -12.166], [1.865, 3.025, -12.119], [0.331, 10.08, -12.049], [-1.842, 2.61, -11.952], [4.039, 4.33, -11.991], [2.024, 8.349, -11.842], [-0.177, 4.355, -11.797], [-3.974, 5.63, -10.242], [-5.979, 7.138, -10.167], [-2.037, 7.194, -10.175], [-7.975, 5.704, -9.997], [5.998, 6.972, -9.935], [3.954, 5.654, -9.938], [-0.105, 5.753, -9.856], [1.956, 7.02, -9.855], [-4.009, 4.325, -8.097], [2.012, 2.798, -8.064], [-2.023, 8.501, -8.066], [-2.038, 2.846, -8.02], [0.002, 9.915, -8.023], [2.031, 8.555, -7.978], [-0.012, 4.213, -7.981], [4.001, 4.215, -7.982], [2.007, 7.095, -6.02], [-2.007, 7.095, -6.02], [6.02, 7.095, -6.02], [-6.02, 7.095, -6.02], [-4.013, 5.676, -6.02], [0.0, 0.0, -6.02], [0.0, 5.676, -6.02], [4.013, 5.676, -6.02], [-4.013, 4.257, -4.013], [0.0, 9.932, -4.013], [0.0, 4.257, -4.013], [4.013, 4.257, -4.013], [-2.007, 8.514, -4.013], [2.007, 2.838, -4.013], [2.007, 8.514, -4.013], [-2.007, 2.838, -4.013], [-2.007, 7.095, -2.007], [-6.02, 7.095, -2.007], [2.007, 7.095, -2.007], [6.02, 7.095, -2.007], [-8.027, 5.676, -2.007], [4.013, 5.676, -2.007], [-4.013, 5.676, -2.007], [0.0, 5.676, -2.007], [0.0, 9.932, 0.0], [4.013, 4.257, 0.0], [-4.013, 4.257, 0.0], [0.0, 4.257, 0.0], [2.007, 2.838, 0.0], [-2.007, 2.838, 0.0], [-2.007, 8.514, 0.0], [2.007, 8.514, 0.0], [-6.02, 7.095, 2.007], [6.02, 7.095, 2.007], [-2.007, 7.095, 2.007], [2.007, 7.095, 2.007], [4.013, 5.676, 2.007], [0.0, 5.676, 2.007], [-8.027, 5.676, 2.007], [-4.013, 5.676, 2.007], [4.013, 4.257, 4.013], [0.0, 4.257, 4.013], [0.0, 9.932, 4.013], [-4.013, 4.257, 4.013], [-2.007, 2.838, 4.013], [2.007, 8.514, 4.013], [2.007, 2.838, 4.013], [-2.007, 8.514, 4.013], [6.02, 7.095, 6.02], [2.007, 7.095, 6.02], [-6.02, 7.095, 6.02], [-2.007, 7.095, 6.02], [0.0, 5.676, 6.02], [-4.013, 5.676, 6.02], [4.013, 5.676, 6.02], [0.0, 0.0, 6.02], [1.975, 2.889, 7.972], [0.003, 9.896, 7.982], [-4.008, 4.225, 7.996], [-1.982, 2.855, 8.018], [4.005, 4.254, 8.035], [-1.998, 8.511, 8.05], [1.995, 8.481, 8.063], [-0.012, 4.337, 8.118], [-5.993, 7.016, 9.835], [-3.911, 5.773, 9.875], [6.041, 6.993, 9.939], [0.037, 11.33, 9.942], [3.951, 5.722, 10.022], [-1.988, 7.229, 10.158], [1.963, 7.167, 10.174], [-0.044, 5.665, 10.277], [1.976, 2.662, 11.82], [-3.848, 4.402, 11.847], [-2.194, 2.635, 11.96], [-0.031, 10.002, 11.992], [3.66, 4.387, 12.052], [2.14, 8.738, 12.109], [-0.049, 3.978, 12.24], [-2.054, 8.583, 12.311], [-0.14, 7.316, 13.887], [-5.408, 7.396, 13.917], [-2.892, 5.091, 14.001], [5.337, 7.357, 14.074], [2.672, 5.205, 14.076], [-0.06, 10.915, 14.163], [4.371, 3.438, 14.41], [-1.156, 3.456, 14.433], [1.478, 9.132, 14.516], [3.159, 7.336, 14.646], [0.511, 1.733, 14.66], [-2.174, 7.247, 14.686], [0.49, 5.295, 14.73], [5.846, 5.217, 14.745], [-4.981, 5.18, 14.754], [3.732, 3.17, 16.737], [1.021, 8.826, 16.809], [-1.636, 3.195, 16.777], [3.722, 6.758, 16.748], [1.031, 1.094, 16.753], [-1.673, 6.682, 16.774], [5.323, 4.893, 17.076], [-0.032, 4.892, 17.034], [-5.429, 4.908, 17.09], [1.581, 6.718, 17.42], [-1.102, 1.062, 17.422], [-3.8, 6.72, 17.422], [1.603, 3.18, 17.464], [-1.123, 8.815, 17.466], [-3.779, 3.19, 17.468], [4.755, 5.15, 19.426], [-5.963, 5.14, 19.439], [-0.59, 5.149, 19.424], [-3.266, 7.264, 19.498], [2.103, 7.247, 19.502], [-0.575, 1.586, 19.506], [-4.325, 3.431, 19.837], [1.028, 3.428, 19.832], [-1.66, 9.094, 19.824], [-5.408, 7.246, 20.135], [-0.053, 7.249, 20.124], [5.3, 7.246, 20.137], [2.636, 5.138, 20.196], [-0.05, 10.811, 20.196], [-2.722, 5.144, 20.165], [-2.224, 8.798, 22.16], [3.126, 8.791, 22.158], [0.457, 3.123, 22.16], [5.809, 6.681, 22.22], [-4.896, 6.688, 22.202], [0.458, 6.681, 22.209], [-3.289, 4.824, 22.499], [2.056, 4.832, 22.526], [-0.62, 10.511, 22.531], [3.656, 6.683, 22.855], [0.988, 1.0, 22.847], [-1.693, 6.667, 22.84], [3.681, 3.111, 22.909], [0.997, 8.78, 22.907], [-1.664, 3.109, 22.898], [6.869, 5.096, 24.896], [-3.824, 5.065, 24.859], [1.509, 5.101, 24.898], [-1.168, 7.186, 24.921], [4.188, 7.215, 24.933], [1.544, 1.529, 24.916]]}}, {"contact_face": "(11-2)", "contact_strains_percent": [1.7, -1.7], "area_angstrom2": 113.9, "formula": "Ge130P79V16", "electron_barrier_eV": 0.42, "hole_barrier_eV": 0.23, "interface_energy_J_per_m2": 1.28, "rough_electron_barriers_at_the_semiconductors_upper_and_lower_faces_from_the_field_in_its_middle_eV": [0.51, 0.34], "k_mesh": [4, 2, 1], "largest_force_eV_per_angstrom": 0.103, "relaxation_settled": true, "thickest_mixed_layer_angstrom": 0.0, "contact_atoms": 95, "contact_atoms_over_3.6_angstrom_from_the_semiconductors": 65, "structure_from_the_learned_potential": {"lattice_angstrom": [[-8.027, 5.676, 0.0], [-4.013, -11.351, 0.0], [-1.262, -5.198, 39.723]], "species": ["P", "P", "P", "P", "V", "V", "V", "V", "P", "P", "P", "P", "P", "P", "P", "P", "P", "P", "P", "P", "P", "P", "P", "Ge", "Ge", "Ge", "Ge", "Ge", "Ge", "Ge", "Ge", "Ge", "Ge", "Ge", "Ge", "Ge", "Ge", "Ge", "Ge", "Ge", "Ge", "Ge", "Ge", "Ge", "Ge", "Ge", "Ge", "Ge", "Ge", "Ge", "Ge", "Ge", "Ge", "Ge", "Ge", "Ge", "Ge", "Ge", "Ge", "Ge", "Ge", "Ge", "Ge", "Ge", "Ge", "Ge", "Ge", "Ge", "Ge", "Ge", "Ge", "Ge", "Ge", "Ge", "Ge", "Ge", "Ge", "Ge", "Ge", "Ge", "Ge", "Ge", "Ge", "Ge", "Ge", "Ge", "Ge", "Ge", "Ge", "Ge", "Ge", "Ge", "Ge", "Ge", "Ge", "Ge", "Ge", "Ge", "Ge", "Ge", "Ge", "Ge", "Ge", "Ge", "Ge", "Ge", "Ge", "Ge", "Ge", "Ge", "Ge", "Ge", "Ge", "Ge", "Ge", "Ge", "Ge", "Ge", "Ge", "Ge", "Ge", "Ge", "Ge", "Ge", "Ge", "Ge", "Ge", "Ge", "Ge", "Ge", "Ge", "Ge", "Ge", "Ge", "Ge", "Ge", "Ge", "Ge", "Ge", "Ge", "Ge", "Ge", "Ge", "Ge", "Ge", "Ge", "Ge", "Ge", "Ge", "Ge", "Ge", "Ge", "Ge", "P", "P", "P", "P", "P", "P", "P", "P", "P", "P", "P", "P", "P", "P", "P", "P", "V", "V", "V", "V", "P", "P", "P", "P", "P", "P", "P", "P", "P", "P", "P", "P", "P", "P", "P", "P", "V", "V", "V", "V", "P", "P", "P", "P", "P", "P", "P", "P", "P", "P", "P", "P", "P", "P", "P", "P", "V", "V", "V", "V", "P", "P", "P", "P", "P", "P", "P", "P", "P", "P", "P", "P"], "cartesian_positions_angstrom": [[-0.322, 0.238, -16.724], [-2.411, -5.412, -16.673], [-7.318, -6.905, -16.215], [-5.371, -1.213, -16.035], [-1.348, -3.479, -16.029], [-11.215, -3.554, -15.905], [-4.241, 0.783, -15.607], [-6.176, -5.011, -15.541], [-8.364, 4.21, -15.285], [-2.534, -7.027, -15.19], [-7.135, -8.715, -15.006], [-6.258, 4.049, -14.706], [-5.169, -3.11, -14.609], [-8.396, -0.912, -14.439], [-5.05, -8.598, -14.356], [-2.957, -2.846, -14.362], [-8.223, 1.232, -14.228], [-6.054, 1.796, -14.249], [-4.576, -6.375, -14.184], [-9.922, -4.366, -14.08], [-3.176, -0.603, -13.896], [-7.851, -5.083, -13.846], [-1.009, -0.171, -13.611], [-5.873, -2.745, -12.284], [-7.986, -6.94, -12.282], [-8.057, -1.647, -12.186], [-10.086, -3.037, -12.113], [-5.992, 2.903, -12.112], [-5.929, -8.414, -12.056], [-3.939, -7.031, -11.951], [-2.231, -2.991, -11.964], [-8.238, 4.081, -11.915], [-3.975, -1.286, -11.767], [-6.003, -4.223, -10.195], [-7.995, -0.076, -10.177], [-7.99, -5.698, -10.122], [-6.062, 1.479, -10.074], [-10.04, -4.344, -10.04], [-5.987, -9.89, -10.046], [-1.992, -4.381, -9.991], [-0.037, -0.052, -10.001], [-4.024, -5.66, -9.953], [-4.023, 0.165, -9.882], [-6.018, -2.867, -8.09], [-8.007, -1.414, -8.078], [-10.019, -2.859, -8.056], [-8.021, -7.07, -8.06], [-2.0, -2.856, -8.042], [-6.034, 2.855, -8.03], [-6.022, -8.502, -8.02], [-4.017, -1.425, -8.014], [-4.012, -7.121, -7.998], [-8.043, 4.25, -7.992], [-6.02, -4.257, -6.02], [-6.02, 1.419, -6.02], [-2.007, -4.257, -6.02], [-2.007, 1.419, -6.02], [-10.033, -4.257, -6.02], [-4.013, 0.0, -6.02], [-8.027, -5.676, -6.02], [0.0, 0.0, -6.02], [-4.013, -5.676, -6.02], [-8.027, 0.0, -6.02], [-4.013, -1.419, -4.013], [-8.027, -7.095, -4.013], [-8.027, 4.257, -4.013], [-4.013, -7.095, -4.013], [-8.027, -1.419, -4.013], [-6.02, -8.514, -4.013], [-6.02, -2.838, -4.013], [-10.033, -2.838, -4.013], [-2.007, -2.838, -4.013], [-6.02, 2.838, -4.013], [-2.007, 1.419, -2.007], [-6.02, -4.257, -2.007], [-10.033, -4.257, -2.007], [-2.007, -4.257, -2.007], [-6.02, 1.419, -2.007], [-4.013, -5.676, -2.007], [-4.013, 0.0, -2.007], [-8.027, 0.0, -2.007], [0.0, 0.0, -2.007], [-8.027, -5.676, -2.007], [-4.013, -7.095, 0.0], [-4.013, -1.419, 0.0], [-8.027, -1.419, 0.0], [-8.027, 4.257, 0.0], [-8.027, -7.095, 0.0], [-2.007, -2.838, 0.0], [-6.02, -8.514, 0.0], [-6.02, 2.838, 0.0], [-10.033, -2.838, 0.0], [-6.02, -2.838, 0.0], [-2.007, -4.257, 2.007], [-2.007, 1.419, 2.007], [-6.02, 1.419, 2.007], [-10.033, -4.257, 2.007], [-6.02, -4.257, 2.007], [0.0, 0.0, 2.007], [-4.013, -5.676, 2.007], [-8.027, -5.676, 2.007], [-8.027, 0.0, 2.007], [-4.013, 0.0, 2.007], [-8.027, 4.257, 4.013], [-4.013, -7.095, 4.013], [-8.027, -7.095, 4.013], [-8.027, -1.419, 4.013], [-4.013, -1.419, 4.013], [-10.033, -2.838, 4.013], [-2.007, -2.838, 4.013], [-6.02, -2.838, 4.013], [-6.02, 2.838, 4.013], [-6.02, -8.514, 4.013], [-10.033, -4.257, 6.02], [-2.007, -4.257, 6.02], [-6.02, -4.257, 6.02], [-6.02, 1.419, 6.02], [-2.007, 1.419, 6.02], [-8.027, 0.0, 6.02], [0.0, 0.0, 6.02], [-4.013, 0.0, 6.02], [-8.027, -5.676, 6.02], [-4.013, -5.676, 6.02], [-6.034, -2.786, 7.951], [-5.995, 2.856, 7.975], [-4.02, -1.418, 8.02], [-5.997, -8.532, 8.031], [-8.007, 4.24, 8.034], [-8.013, -7.089, 8.044], [-2.027, -2.848, 8.066], [-8.062, -1.384, 8.066], [-10.054, -2.859, 8.105], [-4.009, -7.059, 8.114], [-1.968, 1.166, 9.865], [-6.025, -4.24, 9.881], [-5.966, 1.474, 9.97], [-8.078, 0.207, 9.984], [-8.018, -5.583, 10.01], [-4.057, -0.083, 10.084], [-7.954, 5.527, 10.132], [-2.085, -4.132, 10.192], [-10.049, -4.217, 10.213], [-4.036, -5.672, 10.221], [-6.297, -2.689, 11.712], [-5.976, -8.741, 11.74], [-5.731, 2.958, 11.916], [-7.713, -7.034, 11.956], [-8.011, -1.002, 12.083], [-4.128, -1.623, 12.108], [-9.938, -2.582, 12.22], [-7.982, 4.094, 12.238], [-4.131, -7.242, 12.289], [-2.053, -3.041, 12.543], [-6.62, -4.224, 13.433], [-4.885, 1.405, 13.495], [-2.734, 1.833, 13.845], [-2.028, -5.159, 13.924], [-11.922, -5.711, 13.991], [-4.6, -3.862, 14.047], [-7.891, 0.124, 14.296], [-9.776, -5.568, 14.275], [-6.992, -7.305, 14.362], [-4.756, -1.67, 14.462], [-9.667, -3.408, 14.509], [-7.672, 2.376, 14.637], [-4.774, -7.026, 14.661], [-2.63, -1.555, 14.91], [-7.556, -3.083, 15.11], [-5.587, 2.556, 15.243], [-1.588, 0.392, 15.546], [-3.633, -5.237, 15.681], [-6.613, -1.05, 15.946], [-8.63, -6.722, 16.001], [-4.564, -8.952, 16.072], [-2.523, -3.317, 16.261], [-7.532, -4.786, 16.61], [-5.505, 0.854, 16.698], [-10.473, -3.171, 16.699], [-8.404, 2.483, 16.745], [-3.346, 1.031, 17.091], [-5.396, -4.62, 17.121], [-0.456, -0.933, 17.129], [-2.447, -6.636, 17.088], [-5.409, -2.387, 17.436], [-7.405, -8.084, 17.446], [-10.352, -6.53, 17.58], [-8.326, -0.865, 17.548], [-3.257, -2.223, 18.037], [-5.257, -7.917, 17.948], [-7.27, 1.071, 18.325], [-9.294, -4.581, 18.254], [-4.218, -5.928, 18.637], [-2.181, -0.248, 18.656], [-8.235, -2.6, 18.95], [-6.225, 3.078, 18.993], [-5.167, -9.65, 19.402], [-3.161, -3.996, 19.414], [-6.105, -2.438, 19.538], [-8.108, -8.095, 19.56], [-11.037, -3.875, 19.824], [-9.024, 1.801, 19.836], [-8.146, -5.862, 19.894], [-6.106, -0.215, 19.894], [-1.002, -1.648, 20.193], [-3.048, -7.311, 20.153], [-5.995, -5.762, 20.326], [-3.947, -0.079, 20.311], [-6.903, 4.171, 20.801], [-8.94, -1.481, 20.731], [-2.934, 1.871, 21.1], [-4.932, -3.83, 21.053], [-7.858, 0.506, 21.415], [-9.896, -5.173, 21.47], [-3.859, -1.842, 21.695], [-5.934, -7.478, 21.787], [-8.852, -3.216, 22.148], [-6.774, 2.422, 22.214], [-1.711, -1.708, 22.298], [-3.781, -7.308, 22.258], [-6.667, -3.162, 22.522], [-4.637, 2.552, 22.729], [-3.765, -5.093, 22.625], [-1.781, 0.546, 22.58], [-8.748, -6.555, 23.073], [-6.725, -0.944, 22.969]]}, "structure_relaxed_in_r2scan": {"lattice_angstrom": [[-8.027, 5.676, 0.0], [-4.013, -11.351, 0.0], [-1.225, -5.213, 39.717]], "species": ["P", "P", "P", "P", "V", "V", "V", "V", "P", "P", "P", "P", "P", "P", "P", "P", "P", "P", "P", "P", "P", "P", "P", "Ge", "Ge", "Ge", "Ge", "Ge", "Ge", "Ge", "Ge", "Ge", "Ge", "Ge", "Ge", "Ge", "Ge", "Ge", "Ge", "Ge", "Ge", "Ge", "Ge", "Ge", "Ge", "Ge", "Ge", "Ge", "Ge", "Ge", "Ge", "Ge", "Ge", "Ge", "Ge", "Ge", "Ge", "Ge", "Ge", "Ge", "Ge", "Ge", "Ge", "Ge", "Ge", "Ge", "Ge", "Ge", "Ge", "Ge", "Ge", "Ge", "Ge", "Ge", "Ge", "Ge", "Ge", "Ge", "Ge", "Ge", "Ge", "Ge", "Ge", "Ge", "Ge", "Ge", "Ge", "Ge", "Ge", "Ge", "Ge", "Ge", "Ge", "Ge", "Ge", "Ge", "Ge", "Ge", "Ge", "Ge", "Ge", "Ge", "Ge", "Ge", "Ge", "Ge", "Ge", "Ge", "Ge", "Ge", "Ge", "Ge", "Ge", "Ge", "Ge", "Ge", "Ge", "Ge", "Ge", "Ge", "Ge", "Ge", "Ge", "Ge", "Ge", "Ge", "Ge", "Ge", "Ge", "Ge", "Ge", "Ge", "Ge", "Ge", "Ge", "Ge", "Ge", "Ge", "Ge", "Ge", "Ge", "Ge", "Ge", "Ge", "Ge", "Ge", "Ge", "Ge", "Ge", "Ge", "Ge", "Ge", "Ge", "P", "P", "P", "P", "P", "P", "P", "P", "P", "P", "P", "P", "P", "P", "P", "P", "V", "V", "V", "V", "P", "P", "P", "P", "P", "P", "P", "P", "P", "P", "P", "P", "P", "P", "P", "P", "V", "V", "V", "V", "P", "P", "P", "P", "P", "P", "P", "P", "P", "P", "P", "P", "P", "P", "P", "P", "V", "V", "V", "V", "P", "P", "P", "P", "P", "P", "P", "P", "P", "P", "P", "P"], "cartesian_positions_angstrom": [[-0.329, 0.203, -16.748], [-2.427, -5.42, -16.657], [-7.338, -6.899, -16.203], [-5.401, -1.217, -16.004], [-1.366, -3.48, -16.04], [-11.244, -3.584, -15.854], [-4.248, 0.799, -15.597], [-6.189, -4.998, -15.549], [-8.367, 4.195, -15.296], [-2.584, -7.024, -15.162], [-7.155, -8.698, -14.978], [-6.262, 4.021, -14.71], [-5.162, -3.09, -14.593], [-8.431, -0.915, -14.417], [-5.067, -8.576, -14.322], [-2.963, -2.839, -14.361], [-8.286, 1.235, -14.207], [-6.105, 1.79, -14.238], [-4.568, -6.369, -14.153], [-9.88, -4.32, -14.04], [-3.156, -0.596, -13.893], [-7.827, -5.097, -13.779], [-0.989, -0.193, -13.596], [-5.868, -2.718, -12.248], [-7.989, -6.955, -12.239], [-8.06, -1.642, -12.158], [-10.077, -3.029, -12.083], [-6.0, 2.9, -12.094], [-5.923, -8.413, -12.013], [-3.936, -7.036, -11.912], [-2.209, -3.007, -11.948], [-8.231, 4.062, -11.895], [-3.937, -1.306, -11.764], [-5.991, -4.214, -10.17], [-7.99, -0.061, -10.155], [-7.98, -5.694, -10.101], [-6.05, 1.477, -10.058], [-10.039, -4.344, -10.023], [-5.982, -9.908, -10.03], [-1.985, -4.369, -9.968], [-0.029, -0.063, -9.994], [-4.008, -5.651, -9.933], [-4.019, 0.149, -9.887], [-6.011, -2.851, -8.079], [-8.011, -1.425, -8.073], [-10.024, -2.855, -8.049], [-8.013, -7.077, -8.052], [-1.991, -2.84, -8.03], [-6.028, 2.857, -8.025], [-6.018, -8.504, -8.016], [-4.013, -1.423, -8.009], [-4.016, -7.124, -7.992], [-8.035, 4.252, -7.984], [-6.02, -4.257, -6.02], [-6.02, 1.419, -6.02], [-2.007, -4.257, -6.02], [-2.007, 1.419, -6.02], [-10.033, -4.257, -6.02], [-4.013, 0.0, -6.02], [-8.027, -5.676, -6.02], [0.0, 0.0, -6.02], [-4.013, -5.676, -6.02], [-8.027, 0.0, -6.02], [-4.013, -1.419, -4.013], [-8.027, -7.095, -4.013], [-8.027, 4.257, -4.013], [-4.013, -7.095, -4.013], [-8.027, -1.419, -4.013], [-6.02, -8.514, -4.013], [-6.02, -2.838, -4.013], [-10.033, -2.838, -4.013], [-2.007, -2.838, -4.013], [-6.02, 2.838, -4.013], [-2.007, 1.419, -2.007], [-6.02, -4.257, -2.007], [-10.033, -4.257, -2.007], [-2.007, -4.257, -2.007], [-6.02, 1.419, -2.007], [-4.013, -5.676, -2.007], [-4.013, 0.0, -2.007], [-8.027, 0.0, -2.007], [0.0, 0.0, -2.007], [-8.027, -5.676, -2.007], [-4.013, -7.095, 0.0], [-4.013, -1.419, 0.0], [-8.027, -1.419, 0.0], [-8.027, 4.257, 0.0], [-8.027, -7.095, 0.0], [-2.007, -2.838, 0.0], [-6.02, -8.514, 0.0], [-6.02, 2.838, 0.0], [-10.033, -2.838, 0.0], [-6.02, -2.838, 0.0], [-2.007, -4.257, 2.007], [-2.007, 1.419, 2.007], [-6.02, 1.419, 2.007], [-10.033, -4.257, 2.007], [-6.02, -4.257, 2.007], [0.0, 0.0, 2.007], [-4.013, -5.676, 2.007], [-8.027, -5.676, 2.007], [-8.027, 0.0, 2.007], [-4.013, 0.0, 2.007], [-8.027, 4.257, 4.013], [-4.013, -7.095, 4.013], [-8.027, -7.095, 4.013], [-8.027, -1.419, 4.013], [-4.013, -1.419, 4.013], [-10.033, -2.838, 4.013], [-2.007, -2.838, 4.013], [-6.02, -2.838, 4.013], [-6.02, 2.838, 4.013], [-6.02, -8.514, 4.013], [-10.033, -4.257, 6.02], [-2.007, -4.257, 6.02], [-6.02, -4.257, 6.02], [-6.02, 1.419, 6.02], [-2.007, 1.419, 6.02], [-8.027, 0.0, 6.02], [0.0, 0.0, 6.02], [-4.013, 0.0, 6.02], [-8.027, -5.676, 6.02], [-4.013, -5.676, 6.02], [-6.024, -2.785, 7.943], [-6.007, 2.865, 7.962], [-4.022, -1.415, 8.006], [-6.0, -8.519, 8.018], [-8.014, 4.244, 8.027], [-8.023, -7.092, 8.04], [-2.033, -2.837, 8.063], [-8.056, -1.387, 8.065], [-10.05, -2.843, 8.106], [-4.014, -7.063, 8.112], [-1.98, 1.192, 9.846], [-6.039, -4.226, 9.874], [-5.988, 1.494, 9.949], [-8.088, 0.214, 9.973], [-8.018, -5.581, 10.008], [-4.077, -0.046, 10.042], [-7.969, 5.548, 10.114], [-2.094, -4.124, 10.18], [-10.045, -4.213, 10.212], [-4.049, -5.665, 10.212], [-6.256, -2.649, 11.693], [-6.028, -8.728, 11.73], [-5.764, 2.977, 11.891], [-7.752, -7.028, 11.947], [-8.012, -1.002, 12.068], [-4.126, -1.527, 12.077], [-9.948, -2.564, 12.231], [-8.003, 4.103, 12.184], [-4.154, -7.271, 12.261], [-2.102, -2.999, 12.499], [-6.621, -4.208, 13.387], [-4.932, 1.413, 13.47], [-2.776, 1.812, 13.826], [-2.033, -5.135, 13.918], [-11.886, -5.688, 13.945], [-4.596, -3.896, 14.019], [-7.891, 0.146, 14.268], [-9.727, -5.587, 14.206], [-7.003, -7.329, 14.363], [-4.733, -1.722, 14.458], [-9.648, -3.431, 14.502], [-7.678, 2.4, 14.634], [-4.794, -7.03, 14.631], [-2.6, -1.578, 14.872], [-7.537, -3.094, 15.077], [-5.596, 2.552, 15.252], [-1.567, 0.375, 15.52], [-3.63, -5.248, 15.69], [-6.576, -1.062, 15.932], [-8.636, -6.729, 16.003], [-4.564, -8.956, 16.065], [-2.511, -3.311, 16.251], [-7.526, -4.785, 16.583], [-5.52, 0.851, 16.695], [-10.463, -3.156, 16.644], [-8.393, 2.456, 16.746], [-3.36, 1.012, 17.105], [-5.393, -4.617, 17.135], [-0.461, -0.953, 17.106], [-2.438, -6.633, 17.065], [-5.387, -2.404, 17.433], [-7.397, -8.11, 17.444], [-10.361, -6.524, 17.59], [-8.314, -0.866, 17.535], [-3.238, -2.246, 18.04], [-5.246, -7.947, 17.953], [-7.263, 1.062, 18.337], [-9.288, -4.586, 18.218], [-4.217, -5.95, 18.63], [-2.177, -0.26, 18.674], [-8.229, -2.608, 18.928], [-6.218, 3.084, 18.993], [-5.163, -9.674, 19.413], [-3.154, -4.013, 19.419], [-6.094, -2.442, 19.534], [-8.109, -8.085, 19.566], [-11.029, -3.896, 19.818], [-9.017, 1.78, 19.824], [-8.152, -5.861, 19.894], [-6.093, -0.227, 19.901], [-0.991, -1.681, 20.196], [-3.036, -7.347, 20.142], [-5.996, -5.754, 20.307], [-3.939, -0.091, 20.316], [-6.891, 4.157, 20.81], [-8.92, -1.514, 20.725], [-2.927, 1.87, 21.126], [-4.918, -3.845, 21.045], [-7.838, 0.481, 21.397], [-9.895, -5.182, 21.501], [-3.851, -1.849, 21.694], [-5.933, -7.468, 21.79], [-8.817, -3.245, 22.134], [-6.782, 2.406, 22.219], [-1.708, -1.723, 22.294], [-3.778, -7.326, 22.252], [-6.632, -3.167, 22.53], [-4.651, 2.522, 22.759], [-3.732, -5.117, 22.596], [-1.751, 0.515, 22.559], [-8.763, -6.605, 23.144], [-6.7, -0.957, 22.956]]}}, {"contact_face": "(010)", "contact_strains_percent": [3.7, -4.4], "area_angstrom2": 113.9, "formula": "Ge150P96V24", "electron_barrier_eV": 0.6, "hole_barrier_eV": 0.05, "interface_energy_J_per_m2": 1.18, "k_mesh": [4, 2, 1], "largest_force_eV_per_angstrom": 0.086, "relaxation_settled": true, "thickest_mixed_layer_angstrom": 0.0, "contact_atoms": 120, "contact_atoms_over_3.6_angstrom_from_the_semiconductors": 92, "structure_from_the_learned_potential": {"lattice_angstrom": [[-8.027, 5.676, 0.0], [-4.013, -11.351, 0.0], [2.994, 2.837, 47.436]], "species": ["V", "V", "V", "V", "P", "P", "P", "V", "V", "V", "V", "P", "P", "P", "P", "P", "P", "P", "P", "P", "P", "P", "P", "P", "Ge", "Ge", "Ge", "Ge", "Ge", "Ge", "Ge", "Ge", "Ge", "Ge", "Ge", "Ge", "Ge", "Ge", "Ge", "Ge", "Ge", "Ge", "Ge", "Ge", "Ge", "Ge", "Ge", "Ge", "Ge", "Ge", "Ge", "Ge", "Ge", "Ge", "Ge", "Ge", "Ge", "Ge", "Ge", "Ge", "Ge", "Ge", "Ge", "Ge", "Ge", "Ge", "Ge", "Ge", "Ge", "Ge", "Ge", "Ge", "Ge", "Ge", "Ge", "Ge", "Ge", "Ge", "Ge", "Ge", "Ge", "Ge", "Ge", "Ge", "Ge", "Ge", "Ge", "Ge", "Ge", "Ge", "Ge", "Ge", "Ge", "Ge", "Ge", "Ge", "Ge", "Ge", "Ge", "Ge", "Ge", "Ge", "Ge", "Ge", "Ge", "Ge", "Ge", "Ge", "Ge", "Ge", "Ge", "Ge", "Ge", "Ge", "Ge", "Ge", "Ge", "Ge", "Ge", "Ge", "Ge", "Ge", "Ge", "Ge", "Ge", "Ge", "Ge", "Ge", "Ge", "Ge", "Ge", "Ge", "Ge", "Ge", "Ge", "Ge", "Ge", "Ge", "Ge", "Ge", "Ge", "Ge", "Ge", "Ge", "Ge", "Ge", "Ge", "Ge", "Ge", "Ge", "Ge", "Ge", "Ge", "Ge", "Ge", "Ge", "Ge", "Ge", "Ge", "Ge", "Ge", "Ge", "Ge", "Ge", "Ge", "Ge", "Ge", "Ge", "Ge", "Ge", "Ge", "Ge", "Ge", "Ge", "P", "P", "P", "P", "P", "P", "P", "P", "P", "P", "P", "P", "P", "V", "V", "V", "V", "P", "P", "P", "V", "V", "V", "V", "P", "P", "P", "P", "P", "P", "P", "P", "P", "P", "P", "P", "P", "P", "P", "P", "P", "P", "P", "P", "P", "P", "P", "P", "P", "P", "P", "P", "P", "P", "P", "P", "V", "V", "V", "V", "V", "V", "V", "V", "P", "P", "P", "P", "P", "P", "P", "P", "P", "P", "P", "P", "P", "P", "P", "P", "P", "P", "P", "P", "P", "P", "P", "P", "P", "P", "P", "P", "P", "P", "P", "P"], "cartesian_positions_angstrom": [[-4.924, 1.018, -18.997], [-1.95, -4.526, -18.98], [-7.108, -4.449, -18.81], [-3.868, -10.328, -18.8], [-3.131, 1.3, -17.7], [-9.425, -4.398, -17.61], [-8.332, 1.604, -17.543], [-7.992, -7.996, -17.43], [-0.882, -1.832, -17.502], [-2.968, -6.868, -17.379], [-5.988, -1.568, -17.466], [-3.485, -4.532, -17.232], [-5.587, -3.977, -17.171], [-6.419, 0.784, -17.191], [-1.338, 0.446, -16.99], [-9.142, -6.189, -16.358], [-9.628, -2.773, -16.059], [-2.564, -2.887, -15.97], [-7.127, 4.202, -15.882], [-5.674, 2.42, -15.856], [-4.547, -7.123, -15.77], [-7.597, -1.931, -15.687], [-4.463, -1.803, -15.581], [-6.526, -7.837, -15.52], [-6.028, -3.76, -14.617], [-1.91, 1.338, -14.474], [-7.941, -5.585, -14.297], [-8.034, -0.146, -14.121], [-2.091, -4.361, -14.113], [-11.813, -5.665, -14.053], [-3.894, -0.154, -14.029], [-4.244, -5.619, -13.998], [-9.911, -4.066, -13.995], [-5.936, 1.21, -13.889], [-7.99, -7.098, -12.228], [-6.025, -8.646, -12.216], [-6.03, -2.869, -12.168], [-1.969, -2.903, -12.082], [-7.994, 4.238, -12.051], [-5.979, 2.822, -12.033], [-4.118, -7.082, -12.024], [-10.063, -2.701, -11.996], [-8.003, -1.381, -11.99], [-3.979, -1.483, -11.979], [-8.022, -5.704, -10.146], [-6.044, -4.235, -10.102], [-10.028, -4.259, -10.081], [-6.019, -9.909, -10.083], [-0.007, 0.002, -10.046], [-2.006, -4.276, -10.037], [-4.052, -5.668, -10.025], [-5.979, 1.424, -10.008], [-3.978, -0.016, -10.01], [-8.002, 0.027, -9.999], [-8.016, -7.066, -8.068], [-6.029, -2.855, -8.05], [-6.022, -8.517, -8.046], [-10.032, -2.853, -8.046], [-2.006, -2.842, -8.033], [-8.023, 4.259, -8.033], [-6.001, 2.855, -8.017], [-4.014, -7.098, -8.026], [-8.024, -1.424, -8.02], [-4.018, -1.432, -8.014], [-6.02, -4.257, -6.02], [-6.02, 1.419, -6.02], [-2.007, -4.257, -6.02], [-2.007, 1.419, -6.02], [-10.033, -4.257, -6.02], [-4.013, 0.0, -6.02], [-8.027, -5.676, -6.02], [0.0, 0.0, -6.02], [-4.013, -5.676, -6.02], [-8.027, 0.0, -6.02], [-4.013, -1.419, -4.013], [-8.027, -7.095, -4.013], [-8.027, 4.257, -4.013], [-4.013, -7.095, -4.013], [-8.027, -1.419, -4.013], [-6.02, -8.514, -4.013], [-6.02, -2.838, -4.013], [-10.033, -2.838, -4.013], [-2.007, -2.838, -4.013], [-6.02, 2.838, -4.013], [-2.007, 1.419, -2.007], [-6.02, -4.257, -2.007], [-10.033, -4.257, -2.007], [-2.007, -4.257, -2.007], [-6.02, 1.419, -2.007], [-4.013, -5.676, -2.007], [-4.013, 0.0, -2.007], [-8.027, 0.0, -2.007], [0.0, 0.0, -2.007], [-8.027, -5.676, -2.007], [-4.013, -7.095, 0.0], [-4.013, -1.419, 0.0], [-8.027, -1.419, 0.0], [-8.027, 4.257, 0.0], [-8.027, -7.095, 0.0], [-2.007, -2.838, 0.0], [-6.02, -8.514, 0.0], [-6.02, 2.838, 0.0], [-10.033, -2.838, 0.0], [-6.02, -2.838, 0.0], [-2.007, -4.257, 2.007], [-2.007, 1.419, 2.007], [-6.02, 1.419, 2.007], [-10.033, -4.257, 2.007], [-6.02, -4.257, 2.007], [0.0, 0.0, 2.007], [-4.013, -5.676, 2.007], [-8.027, -5.676, 2.007], [-8.027, 0.0, 2.007], [-4.013, 0.0, 2.007], [-8.027, 4.257, 4.013], [-4.013, -7.095, 4.013], [-8.027, -7.095, 4.013], [-8.027, -1.419, 4.013], [-4.013, -1.419, 4.013], [-10.033, -2.838, 4.013], [-2.007, -2.838, 4.013], [-6.02, -2.838, 4.013], [-6.02, 2.838, 4.013], [-6.02, -8.514, 4.013], [-10.033, -4.257, 6.02], [-2.007, -4.257, 6.02], [-6.02, -4.257, 6.02], [-6.02, 1.419, 6.02], [-2.007, 1.419, 6.02], [-8.027, 0.0, 6.02], [0.0, 0.0, 6.02], [-4.013, 0.0, 6.02], [-8.027, -5.676, 6.02], [-4.013, -5.676, 6.02], [-4.023, -7.109, 8.013], [-8.028, -7.1, 8.02], [-8.032, 4.253, 8.026], [-6.006, -2.822, 8.017], [-8.027, -1.418, 8.031], [-10.036, -2.843, 8.034], [-6.022, 2.822, 8.046], [-2.014, -2.842, 8.046], [-6.034, -8.532, 8.052], [-4.007, -1.392, 8.067], [-8.008, -5.652, 10.001], [-3.986, -5.697, 10.01], [-5.986, -4.255, 10.006], [-0.045, 0.006, 10.026], [-10.038, -4.278, 10.038], [-8.04, -0.001, 10.045], [-2.014, -4.239, 10.08], [-6.023, 1.415, 10.079], [-2.038, 1.437, 10.102], [-4.017, -0.031, 10.146], [-3.989, -7.166, 11.978], [-8.013, -7.062, 11.991], [-6.06, 2.971, 11.994], [-8.142, 4.265, 12.023], [-5.99, -2.858, 12.031], [-8.003, -1.441, 12.049], [-10.003, -2.906, 12.082], [-6.041, -8.551, 12.17], [-2.024, -2.972, 12.21], [-3.99, -1.428, 12.226], [-5.946, -4.473, 13.886], [-5.905, 1.604, 13.99], [-0.239, 0.052, 13.996], [-3.903, -5.835, 14.026], [-7.809, 0.009, 14.049], [-10.126, -4.367, 14.111], [-8.042, -5.828, 14.121], [-3.941, 0.082, 14.296], [-1.922, -4.341, 14.461], [-6.039, -9.445, 14.617], [-2.516, -2.172, 15.522], [-4.475, -7.486, 15.577], [-7.61, -7.617, 15.685], [-0.54, -1.452, 15.77], [-7.139, -1.488, 15.872], [-5.682, -3.269, 15.854], [-10.606, -2.896, 15.968], [-5.626, 2.891, 16.057], [-5.144, -0.524, 16.353], [-9.372, 0.434, 16.971], [-5.598, -9.66, 17.174], [-6.429, -4.899, 17.192], [-11.523, -4.544, 17.231], [-5.998, -7.253, 17.46], [-6.993, 4.472, 17.385], [-8.92, -1.844, 17.492], [-3.991, -2.331, 17.426], [-8.346, -4.083, 17.534], [-5.426, 1.268, 17.608], [-3.126, -4.38, 17.704], [-7.904, 1.029, 18.799], [-3.108, 1.229, 18.808], [-9.987, -4.531, 18.977], [-4.928, -4.661, 18.991], [-4.466, -7.003, 19.186], [-2.514, -1.316, 19.003], [-7.443, -1.334, 19.193], [-9.511, -6.874, 19.17], [-10.481, -2.142, 19.196], [-8.454, 3.562, 18.985], [-5.469, -2.281, 19.205], [-7.519, -7.748, 19.156], [-5.565, -9.88, 20.619], [-3.458, -4.234, 20.73], [-8.501, -4.213, 20.741], [-6.516, 1.46, 20.671], [-11.531, -4.938, 20.682], [-9.42, 0.746, 20.655], [-6.458, -4.955, 20.743], [-4.468, 0.732, 20.679], [-7.947, -2.104, 21.257], [-5.997, 3.59, 21.198], [-2.916, -2.096, 21.15], [-4.971, -7.798, 21.227], [-9.987, -1.356, 21.242], [-8.05, 4.296, 21.158], [-4.968, -1.397, 21.225], [-7.017, -7.048, 21.256], [-9.016, -5.011, 22.762], [-6.997, 0.659, 22.728], [-3.955, -5.006, 22.773], [-2.002, 0.661, 22.705], [-11.014, -4.146, 22.734], [-8.973, 1.544, 22.74], [-5.946, -4.134, 22.765], [-3.987, 1.532, 22.737], [-3.461, -7.416, 22.998], [-1.485, -1.733, 22.973], [-6.465, -1.73, 23.008], [-8.52, -7.422, 22.982], [-7.472, -4.563, 24.439], [-5.505, 1.093, 24.433], [-2.452, -4.57, 24.472], [-4.5, -10.25, 24.422], [-9.964, -1.296, 24.712], [-8.021, 4.372, 24.688], [-4.968, -1.3, 24.707], [-6.977, -6.976, 24.661], [-7.984, -2.17, 24.703], [-6.028, 3.501, 24.67], [-2.986, -2.174, 24.717], [-4.982, -7.842, 24.672], [-11.005, -4.195, 26.184], [-9.04, 1.464, 26.288], [-5.966, -4.233, 26.21], [-4.014, 1.466, 26.178], [-8.961, -4.942, 26.174], [-6.991, 0.756, 26.237], [-3.91, -4.932, 26.284], [-1.974, 0.715, 26.206], [-5.467, -2.105, 26.755], [-7.476, -7.792, 26.688], [-8.521, 3.583, 26.75], [-10.425, -2.096, 26.785], [-7.513, -1.373, 26.762], [-9.519, -7.052, 26.691], [-2.554, -1.368, 26.814], [-4.467, -7.07, 26.708], [-6.474, -5.12, 28.225], [-4.512, 0.764, 28.28], [-9.451, 0.724, 28.456], [-11.492, -4.98, 28.232], [-8.45, -4.172, 28.238], [-6.502, 1.644, 28.271], [-3.514, -4.155, 28.436], [-5.477, -9.838, 28.246]]}, "structure_relaxed_in_r2scan": {"lattice_angstrom": [[-8.027, 5.676, 0.0], [-4.013, -11.351, 0.0], [2.984, 2.886, 47.427]], "species": ["V", "V", "V", "V", "P", "P", "P", "V", "V", "V", "V", "P", "P", "P", "P", "P", "P", "P", "P", "P", "P", "P", "P", "P", "Ge", "Ge", "Ge", "Ge", "Ge", "Ge", "Ge", "Ge", "Ge", "Ge", "Ge", "Ge", "Ge", "Ge", "Ge", "Ge", "Ge", "Ge", "Ge", "Ge", "Ge", "Ge", "Ge", "Ge", "Ge", "Ge", "Ge", "Ge", "Ge", "Ge", "Ge", "Ge", "Ge", "Ge", "Ge", "Ge", "Ge", "Ge", "Ge", "Ge", "Ge", "Ge", "Ge", "Ge", "Ge", "Ge", "Ge", "Ge", "Ge", "Ge", "Ge", "Ge", "Ge", "Ge", "Ge", "Ge", "Ge", "Ge", "Ge", "Ge", "Ge", "Ge", "Ge", "Ge", "Ge", "Ge", "Ge", "Ge", "Ge", "Ge", "Ge", "Ge", "Ge", "Ge", "Ge", "Ge", "Ge", "Ge", "Ge", "Ge", "Ge", "Ge", "Ge", "Ge", "Ge", "Ge", "Ge", "Ge", "Ge", "Ge", "Ge", "Ge", "Ge", "Ge", "Ge", "Ge", "Ge", "Ge", "Ge", "Ge", "Ge", "Ge", "Ge", "Ge", "Ge", "Ge", "Ge", "Ge", "Ge", "Ge", "Ge", "Ge", "Ge", "Ge", "Ge", "Ge", "Ge", "Ge", "Ge", "Ge", "Ge", "Ge", "Ge", "Ge", "Ge", "Ge", "Ge", "Ge", "Ge", "Ge", "Ge", "Ge", "Ge", "Ge", "Ge", "Ge", "Ge", "Ge", "Ge", "Ge", "Ge", "Ge", "Ge", "Ge", "Ge", "Ge", "Ge", "Ge", "Ge", "Ge", "P", "P", "P", "P", "P", "P", "P", "P", "P", "P", "P", "P", "P", "V", "V", "V", "V", "P", "P", "P", "V", "V", "V", "V", "P", "P", "P", "P", "P", "P", "P", "P", "P", "P", "P", "P", "P", "P", "P", "P", "P", "P", "P", "P", "P", "P", "P", "P", "P", "P", "P", "P", "P", "P", "P", "P", "V", "V", "V", "V", "V", "V", "V", "V", "P", "P", "P", "P", "P", "P", "P", "P", "P", "P", "P", "P", "P", "P", "P", "P", "P", "P", "P", "P", "P", "P", "P", "P", "P", "P", "P", "P", "P", "P", "P", "P"], "cartesian_positions_angstrom": [[-4.896, 0.976, -18.957], [-1.944, -4.615, -18.94], [-7.093, -4.519, -18.798], [-3.857, -10.401, -18.797], [-3.07, 1.238, -17.666], [-9.434, -4.428, -17.609], [-8.279, 1.591, -17.557], [-7.958, -8.084, -17.419], [-0.862, -1.875, -17.496], [-2.982, -6.885, -17.426], [-5.972, -1.571, -17.439], [-3.463, -4.514, -17.2], [-5.589, -3.978, -17.13], [-6.384, 0.761, -17.129], [-1.263, 0.404, -17.001], [-9.076, -6.217, -16.362], [-9.626, -2.797, -16.082], [-2.576, -2.873, -15.939], [-7.081, 4.199, -15.898], [-5.668, 2.413, -15.801], [-4.512, -7.045, -15.762], [-7.613, -1.933, -15.66], [-4.484, -1.839, -15.488], [-6.443, -7.935, -15.528], [-6.032, -3.798, -14.517], [-1.912, 1.4, -14.268], [-7.974, -5.558, -14.267], [-8.048, -0.122, -14.118], [-2.105, -4.339, -14.071], [-11.824, -5.667, -14.075], [-3.9, -0.125, -13.986], [-4.247, -5.596, -13.961], [-9.923, -4.064, -14.018], [-5.955, 1.213, -13.836], [-8.032, -7.077, -12.209], [-6.046, -8.587, -12.123], [-6.04, -2.832, -12.131], [-1.974, -2.887, -12.051], [-8.004, 4.252, -12.055], [-6.0, 2.825, -11.989], [-4.12, -7.066, -11.999], [-10.075, -2.702, -12.005], [-8.027, -1.367, -11.991], [-3.98, -1.468, -11.954], [-8.034, -5.689, -10.126], [-6.048, -4.237, -10.089], [-10.04, -4.251, -10.075], [-6.03, -9.923, -10.045], [-0.008, 0.006, -10.047], [-1.999, -4.266, -10.021], [-4.043, -5.65, -10.009], [-5.994, 1.419, -9.983], [-3.994, -0.014, -9.986], [-8.011, 0.025, -9.988], [-8.024, -7.07, -8.061], [-6.032, -2.851, -8.043], [-6.024, -8.506, -8.034], [-10.035, -2.847, -8.042], [-2.006, -2.836, -8.023], [-8.029, 4.264, -8.033], [-6.009, 2.858, -8.007], [-4.016, -7.093, -8.023], [-8.027, -1.428, -8.016], [-4.022, -1.437, -8.003], [-6.02, -4.257, -6.02], [-6.02, 1.419, -6.02], [-2.007, -4.257, -6.02], [-2.007, 1.419, -6.02], [-10.033, -4.257, -6.02], [-4.013, 0.0, -6.02], [-8.027, -5.676, -6.02], [0.0, 0.0, -6.02], [-4.013, -5.676, -6.02], [-8.027, 0.0, -6.02], [-4.013, -1.419, -4.013], [-8.027, -7.095, -4.013], [-8.027, 4.257, -4.013], [-4.013, -7.095, -4.013], [-8.027, -1.419, -4.013], [-6.02, -8.514, -4.013], [-6.02, -2.838, -4.013], [-10.033, -2.838, -4.013], [-2.007, -2.838, -4.013], [-6.02, 2.838, -4.013], [-2.007, 1.419, -2.007], [-6.02, -4.257, -2.007], [-10.033, -4.257, -2.007], [-2.007, -4.257, -2.007], [-6.02, 1.419, -2.007], [-4.013, -5.676, -2.007], [-4.013, 0.0, -2.007], [-8.027, 0.0, -2.007], [0.0, 0.0, -2.007], [-8.027, -5.676, -2.007], [-4.013, -7.095, 0.0], [-4.013, -1.419, 0.0], [-8.027, -1.419, 0.0], [-8.027, 4.257, 0.0], [-8.027, -7.095, 0.0], [-2.007, -2.838, 0.0], [-6.02, -8.514, 0.0], [-6.02, 2.838, 0.0], [-10.033, -2.838, 0.0], [-6.02, -2.838, 0.0], [-2.007, -4.257, 2.007], [-2.007, 1.419, 2.007], [-6.02, 1.419, 2.007], [-10.033, -4.257, 2.007], [-6.02, -4.257, 2.007], [0.0, 0.0, 2.007], [-4.013, -5.676, 2.007], [-8.027, -5.676, 2.007], [-8.027, 0.0, 2.007], [-4.013, 0.0, 2.007], [-8.027, 4.257, 4.013], [-4.013, -7.095, 4.013], [-8.027, -7.095, 4.013], [-8.027, -1.419, 4.013], [-4.013, -1.419, 4.013], [-10.033, -2.838, 4.013], [-2.007, -2.838, 4.013], [-6.02, -2.838, 4.013], [-6.02, 2.838, 4.013], [-6.02, -8.514, 4.013], [-10.033, -4.257, 6.02], [-2.007, -4.257, 6.02], [-6.02, -4.257, 6.02], [-6.02, 1.419, 6.02], [-2.007, 1.419, 6.02], [-8.027, 0.0, 6.02], [0.0, 0.0, 6.02], [-4.013, 0.0, 6.02], [-8.027, -5.676, 6.02], [-4.013, -5.676, 6.02], [-4.026, -7.111, 8.004], [-8.031, -7.102, 8.017], [-8.034, 4.259, 8.024], [-6.012, -2.817, 8.007], [-8.033, -1.411, 8.032], [-10.037, -2.835, 8.023], [-6.026, 2.83, 8.041], [-2.015, -2.83, 8.035], [-6.035, -8.525, 8.043], [-4.014, -1.392, 8.062], [-8.017, -5.647, 9.987], [-4.0, -5.688, 9.987], [-5.999, -4.254, 9.983], [-0.038, 0.027, 10.01], [-10.033, -4.264, 10.022], [-8.042, 0.008, 10.046], [-2.024, -4.244, 10.05], [-6.034, 1.427, 10.076], [-2.042, 1.442, 10.09], [-4.027, -0.011, 10.128], [-3.99, -7.139, 11.959], [-8.037, -7.038, 11.991], [-6.073, 2.979, 12.004], [-8.147, 4.29, 12.001], [-6.008, -2.848, 11.99], [-8.013, -1.422, 12.052], [-10.011, -2.884, 12.052], [-6.051, -8.503, 12.132], [-2.043, -2.912, 12.132], [-4.027, -1.398, 12.211], [-5.967, -4.454, 13.841], [-5.924, 1.619, 14.018], [-0.248, 0.084, 13.964], [-3.913, -5.796, 13.992], [-7.822, 0.013, 14.07], [-10.146, -4.333, 14.074], [-8.059, -5.793, 14.119], [-3.976, 0.123, 14.268], [-1.923, -4.274, 14.289], [-6.051, -9.469, 14.517], [-2.452, -2.244, 15.537], [-4.503, -7.503, 15.5], [-7.626, -7.605, 15.662], [-0.52, -1.361, 15.766], [-7.099, -1.465, 15.9], [-5.687, -3.253, 15.808], [-10.621, -2.866, 15.941], [-5.632, 2.893, 16.084], [-5.085, -0.526, 16.367], [-9.313, 0.422, 16.981], [-5.609, -9.637, 17.144], [-6.409, -4.9, 17.135], [-11.509, -4.499, 17.209], [-5.99, -7.23, 17.444], [-7.018, 4.483, 17.432], [-8.912, -1.856, 17.498], [-3.965, -2.39, 17.426], [-8.301, -4.065, 17.564], [-5.446, 1.267, 17.613], [-3.075, -4.416, 17.685], [-7.906, 0.988, 18.799], [-3.107, 1.194, 18.806], [-9.991, -4.585, 18.951], [-4.912, -4.667, 18.965], [-4.469, -7.01, 19.167], [-2.499, -1.306, 19.002], [-7.437, -1.351, 19.198], [-9.502, -6.901, 19.179], [-10.491, -2.189, 19.177], [-8.453, 3.543, 19.001], [-5.468, -2.319, 19.192], [-7.493, -7.736, 19.143], [-5.555, -9.9, 20.627], [-3.455, -4.249, 20.724], [-8.504, -4.238, 20.728], [-6.515, 1.441, 20.683], [-11.52, -4.964, 20.693], [-9.416, 0.719, 20.654], [-6.444, -4.963, 20.74], [-4.469, 0.708, 20.672], [-7.953, -2.124, 21.254], [-5.985, 3.563, 21.201], [-2.917, -2.099, 21.147], [-4.962, -7.812, 21.218], [-9.996, -1.383, 21.22], [-8.041, 4.266, 21.165], [-4.976, -1.42, 21.211], [-7.005, -7.062, 21.253], [-9.008, -5.031, 22.753], [-6.998, 0.647, 22.733], [-3.95, -5.014, 22.766], [-1.989, 0.656, 22.715], [-11.006, -4.172, 22.731], [-8.982, 1.51, 22.735], [-5.942, -4.149, 22.758], [-3.983, 1.499, 22.728], [-3.456, -7.437, 22.986], [-1.483, -1.756, 22.964], [-6.461, -1.74, 23.004], [-8.508, -7.447, 22.98], [-7.466, -4.565, 24.446], [-5.495, 1.071, 24.436], [-2.454, -4.591, 24.483], [-4.491, -10.261, 24.438], [-9.972, -1.325, 24.714], [-8.014, 4.352, 24.691], [-4.964, -1.323, 24.711], [-6.971, -6.988, 24.672], [-7.983, -2.178, 24.703], [-6.019, 3.483, 24.68], [-2.976, -2.177, 24.713], [-4.973, -7.843, 24.678], [-11.014, -4.212, 26.211], [-9.031, 1.443, 26.276], [-5.973, -4.243, 26.224], [-4.004, 1.457, 26.182], [-8.969, -4.956, 26.177], [-6.977, 0.742, 26.233], [-3.911, -4.924, 26.286], [-1.965, 0.71, 26.217], [-5.463, -2.117, 26.765], [-7.46, -7.794, 26.692], [-8.509, 3.567, 26.741], [-10.421, -2.112, 26.784], [-7.507, -1.38, 26.75], [-9.519, -7.067, 26.704], [-2.543, -1.379, 26.811], [-4.462, -7.073, 26.713], [-6.475, -5.142, 28.243], [-4.485, 0.788, 28.29], [-9.452, 0.72, 28.433], [-11.502, -5.008, 28.259], [-8.441, -4.175, 28.23], [-6.49, 1.632, 28.258], [-3.499, -4.133, 28.433], [-5.482, -9.831, 28.265]]}}], "notes_on_the_results": {"notes": ["at electron barriers under 0.28 eV the Fermi level is inside r²SCAN's own conduction band, whose electrons may hold the barrier up", "the search could add or remove atoms at the chemical potentials given, as if from a reservoir, and the interface energy includes what that gained; had the two crystals been their only source, with pure elements left over, the same cells would give 1.22 J/m², or less if those elements reacted in turn"]}, "run_times": ["structure search with the learned potential PET-MAD, 3 runs (194 to 270 atoms): 678 to 1,468 s each on 16 vCPUs (AMD EPYC).", "r²SCAN relaxation in our DFT code (194 atoms): 567 s on 16 vCPUs (AMD EPYC).", "r²SCAN single point in our DFT code (194 atoms): 731 s on 60 vCPUs (AMD EPYC).", "r²SCAN relaxation in our DFT code, 2 runs (225 to 270 atoms): 388 to 483 s each on 60 vCPUs (AMD EPYC).", "r²SCAN single point in our DFT code, 2 runs (225 to 270 atoms): 281 to 512 s each on 60 vCPUs (Intel Xeon)."]}